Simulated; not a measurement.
{"formula": "SrGa2As2", "space_group": "R-3m", "property": "electric field gradients and quadrupole couplings", "method": {"name": "r²SCAN+rVV10", "program": "dft", "known_error": "In our tests on 74 crystals, 83 quadrupole couplings of various elements lay typically 10% from the measured ones, and within 25% four times in five, though small ones can be far off."}, "notes": ["The gradients are for atoms at rest. Vzz is the tensor's principal value of largest size. A coupling is the size of eQVzz/h, for the isotope's tabulated quadrupole moment Q (Stone, IAEA, INDC(NDS)-0833, 2021)."], "caution": "Some of these results are doubtful; see the notes after them.", "structure": {"cell": {"a": 4.044, "c": 25.533}, "sites": [["Sr", "3a", 0, 0, 0], ["Ga", "6c", 0, 0, 0.4525], ["As", "6c", 0, 0, 0.2525]], "relaxed_in": "r²SCAN+rVV10", "starting_structure": "a calculated one from the Alexandria database"}, "values": {"sites": {"Sr": {"Vzz_1e21_V_per_m2": -0.06, "asymmetry": 0.0, "isotope": "87Sr", "quadrupole_coupling_size_MHz": 0.427, "highest_NQR_line_MHz": 0.071}, "Ga": {"Vzz_1e21_V_per_m2": -6.71, "asymmetry": 0.0, "isotope": "69Ga", "quadrupole_coupling_size_MHz": 27.7, "highest_NQR_line_MHz": 13.9}, "As": {"Vzz_1e21_V_per_m2": -9.22, "asymmetry": 0.0, "Vzz_axis": "along c", "isotope": "75As", "quadrupole_coupling_size_MHz": 69.3, "highest_NQR_line_MHz": 34.7}}}, "ground_state": {"method": "r²SCAN+rVV10", "program": "dft", "energy_above_hull_meV_per_atom": 12, "magnetic_order": "none"}, "notes_on_the_results": {"notes": ["By Löwdin's projections, As's p orbital along the axis of Vzz holds 1.36 electrons, and the two across it 1.20 each on average. These counts move charge from anions to cations, so they compare only between sites with like neighbours, and to about 0.03 electron. In our tests an imbalance of under 0.2 electron followed the gradient poorly.", "At Sr and Ga, a coarser mesh of k-points may change the gradient by up to a quarter, or by 0.04 × 10²¹ V/m² where it is small.", "The remaining notes are on the crystal's structure and ground state.", "The crystal lies 12 meV per atom above another structure of this formula, one from the Materials Project in space group P2/m.", "The ground state's bands, in r²SCAN+rVV10, touch or overlap only slightly, and that functional can close a real gap."]}, "run_times": {"this_property": ["r²SCAN+rVV10 single point with electric field gradients, 2 runs (5 atoms): 8 s (2,000 k-points) and 15 s (3,200 k-points) on 16 vCPUs (AMD EPYC).", "r²SCAN+rVV10 single point (5 atoms, 800 k-points): 18 s on 4 vCPUs (AMD EPYC).", "Together these used 7.3 vCPU-minutes."]}}